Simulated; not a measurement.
{"material": "amorphous SiO₂/largely crystalline HfO₂ with an oxide layer of 50% Ag and 50% Y, at 10.9×10¹⁴ cations/cm²", "family": "thinner and thicker dipole layers between amorphous silica and largely crystalline hafnia", "design": {"dopant": "Ag", "codopant": "Y", "share": 50, "cations": 12}, "added_cations_1e14_per_cm2": {"Ag": 5.44, "Y": 5.44}, "method": "Learned potentials made this structure. NEP89 quenched the two films, and PET-MAD relaxed them, and then, with every mass set to 25 u, melted the middle of the stack at 5000 K, held it at 3200 K for 4.5 ps, cooled it to 1400 K in 9 ps and then to 100 K, and relaxed it. r²SCAN at 500 eV (PAW, Γ point, dipole correction) then relaxed it for up to 12 steps, towards 0.12 eV/Å. Atoms tagged 0 stayed where the potentials put them, and those tagged 2 moved as one body. The undoped stacks' and crystalline oxides' values were calculated beforehand in the DFT code, with the same PAW files. A threshold shift is the vacuum step of a blank, which is the same stack with a layer of HfO₂, less this stack's. The blank's layer has as many cations as this one. What HSE06 adds to the blank is taken from a blank with eight. No cell was tested for whether bonds still join the silica to the hafnia.", "check_against_measurements": "At this dose the method failed its check. With La, Al and Y, mean shifts from the blank were 0.37 V off, where predicting no shift gives 0.29, though the three came out in the measured order. From the stack with no layer, which wasn't the check's zero, they were 0.20 V off. The measured values were interpolated or scaled from other doses, and the other elements and quantities are unchecked at this one. No measured shift was compared for Ag. Measured with Y alone, in other stacks: −0.14 V for 0.1 nm of its oxide, and −0.22 V for 0.7 nm (Zheng et al., IEEE Transactions on Electron Devices, 2022).", "limits": "There is no silicon channel, gate metal or fixed charge, and the layer was put at the interface by hand. The potentials have no explicit long-range electrostatics. PET-MAD's energies favour large dipoles more than r²SCAN's do, so it probably exaggerates differences between layers. The slab's free faces can set its gap. The melt's height is fixed by an assumed volume for each oxide, which the added thickness mostly repeats.", "note": "This is one small glass. Its step scatters from glass to glass by 0.6 to 1.2 V, depending on the layer, so only the mean of many is a prediction. A state's shares are as the DFT code divides it among the atoms, and another division would give other shares.", "zero_of_the_shifts": "The blank only adds HfO₂ to HfO₂, which should shift nothing, yet its vacuum step lies 0.41 ± 0.05 V from that of the stack with no layer, for an unknown cause. So the zero of these shifts is unsure by about that much, and those from the blank were mostly more negative than the measured ones.", "threshold_shift_of_all_cells_V": {"mean": -1.019, "standard_error": 0.088, "cells": 117, "mean_from_the_stack_with_no_layer": -0.579}, "r2SCAN": {"vacuum_step_hafnia_less_silica_eV": 0.423, "slab_gap_eV": 2.635, "highest_filled_state_shares": {"Si": 0.0, "O": 0.5, "Hf": 0.03, "Ag": 0.47, "Y": 0.0}, "lowest_empty_state_shares": {"Si": 0.1, "O": 0.51, "Hf": 0.01, "Ag": 0.33, "Y": 0.05}, "threshold_shift_V": -2.65, "largest_force_left_eV_per_angstrom": 0.093, "dopants": {"Ag": {"effective_coordination_number": 3.64, "oxygen_bond_angstrom": 2.344, "share_of_its_oxygens_on_Si": 0.48, "share_of_its_oxygens_on_Hf": 0.61}, "Y": {"effective_coordination_number": 4.78, "oxygen_bond_angstrom": 2.206, "share_of_its_oxygens_on_Si": 0.76, "share_of_its_oxygens_on_Hf": 0.32}}, "Si_O_Si_bridges": 38, "oxygens_on_one_Si": 20, "O_O_bonds": 0}, "structure_from_the_learned_potentials": {"cell_angstrom": [10.5, 10.5, 30.0], "elements": "Si O O O O O O Si O Si O O Si O Si Si O O O O O O O Si O Si Si Si O Si O O Si O Si O O O Si Si O O O O O O Si Si O O O O O O Si Si O O O O O Si Si O O O O Si O Si O Si O Hf Hf O Hf Hf Hf O O Hf Hf O O Hf Hf O Hf O O O O O O O Hf O Hf Hf O O O Hf O O O O O O Hf O O Hf O O O Hf O O O Hf O O O Hf O Hf O O O O O O O Hf Hf O Hf Hf O O O O Ag O Y Y O O Ag O Ag Y Ag O O O O Ag Y O O Y O Y O Ag", "tags": "000101010101000101100110101010011100000101101001111000110010110010111110122221212221221211212122211112212211221111111222222112211121212112212111111111111111111111111111", "positions_angstrom": [[4.192, 7.309, 6.23], [10.113, 2.678, 6.906], [5.676, 0.878, 5.108], [4.859, 4.017, 11.434], [7.445, 2.252, 6.613], [8.345, 8.422, 14.043], [2.158, 2.069, 6.384], [7.493, 9.09, 10.144], [2.629, 6.923, 6.002], [2.483, 2.432, 12.789], [1.363, 6.406, 8.33], [2.588, 5.241, 10.534], [7.486, 5.762, 8.564], [6.693, 7.176, 8.451], [5.198, 10.013, 5.927], [9.19, 1.089, 10.246], [8.448, 8.192, 6.363], [7.689, 5.092, 9.992], [0.179, 6.234, 10.673], [10.499, 6.681, 5.963], [5.989, 3.708, 5.24], [2.26, 2.287, 11.137], [2.335, 7.797, 10.492], [3.377, 1.341, 7.18], [6.769, 2.458, 12.672], [1.363, 6.176, 6.703], [7.645, 9.828, 14.46], [5.959, 2.256, 5.99], [1.775, 3.784, 13.261], [1.162, 3.162, 7.066], [6.44, 9.789, 6.948], [2.475, 8.411, 13.318], [1.604, 6.431, 9.958], [0.485, 9.157, 11.773], [8.837, 1.728, 7.211], [5.156, 6.067, 5.87], [8.263, 9.516, 8.766], [6.666, 4.734, 7.61], [5.213, 7.354, 9.068], [1.533, 7.974, 14.656], [4.788, 8.552, 5.324], [1.207, 5.592, 19.183], [4.87, 6.129, 9.96], [4.737, 2.256, 7.09], [8.142, 10.474, 10.871], [1.644, 3.34, 8.622], [6.424, 5.077, 6.016], [0.848, 3.194, 17.56], [6.047, 9.751, 14.172], [0.329, 1.146, 9.862], [9.083, 2.191, 11.492], [8.926, 6.031, 7.881], [8.643, 1.626, 8.818], [3.774, 10.405, 6.596], [5.395, 3.327, 12.832], [2.04, 8.87, 11.726], [4.245, 7.67, 7.828], [7.83, 5.786, 5.516], [5.803, 8.802, 9.911], [1.404, 4.589, 6.38], [2.472, 7.014, 15.572], [8.321, 2.055, 13.054], [8.938, 6.659, 6.37], [8.978, 0.225, 6.598], [2.075, 1.165, 13.767], [2.813, 1.052, 8.677], [0.398, 6.93, 14.135], [1.741, 1.962, 9.644], [4.15, 2.215, 13.039], [4.07, 5.433, 11.203], [7.936, 7.845, 11.005], [8.029, 9.513, 7.156], [3.385, 1.714, 16.595], [9.549, 1.522, 24.465], [4.302, 9.356, 23.364], [0.803, 7.917, 24.889], [6.05, 1.52, 24.466], [7.736, 7.189, 19.229], [9.549, 6.772, 24.464], [9.291, 8.767, 19.201], [2.551, 8.239, 23.072], [7.799, 9.358, 23.368], [2.551, 6.768, 24.461], [4.203, 4.365, 21.189], [0.797, 5.476, 24.831], [0.8, 4.105, 23.363], [0.37, 7.497, 19.612], [7.795, 5.478, 24.838], [2.57, 9.783, 20.799], [5.196, 0.375, 18.198], [7.802, 2.671, 24.892], [9.341, 6.199, 19.982], [6.051, 2.991, 23.076], [0.944, 4.481, 16.468], [7.802, 7.92, 24.892], [4.3, 7.917, 24.89], [7.799, 4.108, 23.366], [1.064, 7.644, 17.772], [5.367, 5.625, 17.81], [6.137, 10.435, 20.012], [7.841, 0.769, 19.409], [2.551, 2.988, 23.071], [4.298, 2.668, 24.89], [2.021, 0.62, 15.73], [7.796, 0.229, 24.84], [9.538, 0.269, 22.881], [4.476, 9.403, 21.173], [6.289, 5.796, 19.776], [0.803, 2.667, 24.889], [2.546, 0.264, 22.879], [2.572, 5.525, 20.67], [0.966, 9.334, 15.339], [10.06, 1.845, 20.567], [5.945, 3.697, 20.439], [9.971, 3.462, 18.386], [0.579, 9.432, 21.086], [5.367, 3.646, 18.479], [0.801, 9.355, 23.364], [9.549, 8.243, 23.076], [6.046, 0.268, 22.88], [0.797, 0.226, 24.833], [4.3, 4.106, 23.363], [2.547, 5.514, 22.879], [3.71, 6.112, 18.869], [5.397, 7.161, 16.285], [6.051, 6.769, 24.465], [6.044, 5.517, 22.878], [3.904, 1.956, 18.477], [7.475, 6.2, 17.563], [7.662, 9.49, 21.266], [4.301, 0.226, 24.836], [2.69, 0.514, 19.37], [6.052, 8.242, 23.077], [2.208, 3.233, 18.453], [9.538, 5.518, 22.879], [2.189, 5.93, 17.406], [9.303, 0.023, 20.628], [9.55, 2.993, 23.076], [2.551, 1.519, 24.463], [9.779, 3.787, 20.344], [4.3, 5.475, 24.834], [7.696, 10.005, 16.087], [3.631, 9.862, 15.512], [7.854, 3.806, 21.096], [4.383, 10.392, 9.711], [9.081, 5.453, 12.77], [5.559, 9.365, 16.695], [4.334, 6.092, 14.712], [4.237, 6.353, 12.489], [6.339, 8.648, 18.864], [7.952, 7.08, 15.702], [2.226, 7.578, 20.57], [5.226, 7.222, 21.095], [4.114, 10.3, 13.476], [8.949, 1.178, 17.523], [5.237, 1.812, 20.331], [0.978, 4.311, 21.282], [9.182, 3.018, 13.966], [3.88, 5.016, 16.546], [9.718, 8.99, 16.865], [9.422, 4.507, 10.974], [3.126, 10.043, 11.545], [8.334, 0.552, 13.631], [9.602, 7.637, 12.397], [5.548, 4.391, 13.997], [0.075, 4.643, 14.34], [0.615, 1.791, 16.709], [6.778, 6.073, 12.412]]}, "structure_after_r2SCAN": {"cell_angstrom": [10.5, 10.5, 30.0], "elements": "Si O O O O O O Si O Si O O Si O Si Si O O O O O O O Si O Si Si Si O Si O O Si O Si O O O Si Si O O O O O O Si Si O O O O O O Si Si O O O O O Si Si O O O O Si O Si O Si O Hf Hf O Hf Hf Hf O O Hf Hf O O Hf Hf O Hf O O O O O O O Hf O Hf Hf O O O Hf O O O O O O Hf O O Hf O O O Hf O O O Hf O O O Hf O Hf O O O O O O O Hf Hf O Hf Hf O O O O Ag O Y Y O O Ag O Ag Y Ag O O O O Ag Y O O Y O Y O Ag", "tags": "000101010101000101100110101010011100000101101001111000110010110010111110122221212221221211212122211112212211221111111222222112211121212112212111111111111111111111111111", "positions_angstrom": [[4.192, 7.309, 6.23], [10.113, 2.678, 6.906], [5.676, 0.878, 5.108], [4.798, 4.051, 11.395], [7.445, 2.252, 6.613], [8.259, 8.617, 13.992], [2.158, 2.069, 6.384], [7.462, 9.088, 10.123], [2.629, 6.923, 6.002], [2.427, 2.561, 12.746], [1.363, 6.406, 8.33], [2.552, 5.288, 10.548], [7.486, 5.762, 8.564], [6.693, 7.176, 8.451], [5.198, 10.013, 5.927], [9.206, 1.048, 10.214], [8.448, 8.192, 6.363], [7.645, 5.073, 9.982], [0.107, 6.176, 10.706], [10.499, 6.681, 5.963], [5.989, 3.708, 5.24], [2.195, 2.395, 11.108], [2.209, 7.831, 10.435], [3.377, 1.341, 7.18], [6.728, 2.553, 12.546], [1.363, 6.176, 6.703], [7.478, 9.996, 14.351], [5.959, 2.256, 5.99], [1.815, 3.953, 13.25], [1.162, 3.162, 7.066], [6.44, 9.789, 6.948], [2.364, 8.532, 13.167], [1.516, 6.422, 9.97], [0.37, 9.304, 11.609], [8.837, 1.728, 7.211], [5.156, 6.067, 5.87], [8.263, 9.516, 8.766], [6.666, 4.734, 7.61], [5.213, 7.354, 9.068], [1.446, 8.119, 14.527], [4.788, 8.552, 5.324], [0.91, 5.666, 18.935], [4.844, 6.09, 9.876], [4.737, 2.256, 7.09], [8.13, 10.45, 10.868], [1.644, 3.34, 8.622], [6.424, 5.077, 6.016], [0.586, 3.283, 17.406], [5.961, 9.916, 13.8], [0.338, 1.11, 9.819], [9.046, 2.18, 11.394], [8.926, 6.031, 7.881], [8.643, 1.626, 8.818], [3.774, 10.405, 6.596], [5.332, 3.367, 12.786], [1.92, 8.982, 11.578], [4.245, 7.67, 7.828], [7.83, 5.786, 5.516], [5.773, 8.815, 9.884], [1.404, 4.589, 6.38], [2.363, 7.165, 15.454], [8.275, 2.144, 12.916], [8.938, 6.659, 6.37], [8.978, 0.225, 6.598], [1.936, 1.286, 13.649], [2.813, 1.052, 8.677], [0.347, 7.05, 13.986], [1.723, 1.969, 9.632], [4.085, 2.262, 12.976], [4.052, 5.473, 11.147], [7.881, 7.814, 10.933], [8.029, 9.513, 7.156], [3.181, 1.865, 16.411], [9.211, 1.543, 24.212], [3.963, 9.377, 23.11], [0.464, 7.938, 24.635], [5.712, 1.542, 24.212], [7.446, 7.237, 19.056], [9.211, 6.793, 24.21], [8.983, 8.816, 18.945], [2.213, 8.26, 22.818], [7.461, 9.38, 23.114], [2.212, 6.789, 24.208], [3.861, 4.38, 20.945], [0.459, 5.497, 24.577], [0.462, 4.126, 23.109], [0.075, 7.556, 19.397], [7.457, 5.499, 24.584], [2.237, 9.83, 20.556], [4.859, 0.4, 18.05], [7.463, 2.692, 24.638], [9.051, 6.262, 19.786], [5.712, 3.012, 22.822], [0.728, 4.586, 16.338], [7.463, 7.941, 24.638], [3.961, 7.938, 24.636], [7.46, 4.129, 23.112], [0.829, 7.77, 17.584], [5.124, 5.638, 17.634], [5.803, 10.464, 19.862], [7.495, 0.806, 19.22], [2.212, 3.01, 22.817], [3.96, 2.688, 24.636], [1.842, 0.744, 15.598], [7.457, 0.25, 24.586], [9.2, 0.29, 22.627], [4.134, 9.441, 20.927], [6.011, 5.812, 19.575], [0.464, 2.688, 24.636], [2.208, 0.285, 22.626], [2.241, 5.535, 20.454], [0.802, 9.452, 15.17], [9.749, 1.862, 20.294], [5.635, 3.737, 20.257], [9.672, 3.545, 18.167], [0.251, 9.436, 20.829], [5.1, 3.668, 18.286], [0.462, 9.376, 23.11], [9.211, 8.264, 22.822], [5.707, 0.289, 22.626], [0.459, 0.247, 24.579], [3.962, 4.127, 23.109], [2.209, 5.535, 22.625], [3.457, 6.179, 18.68], [5.187, 7.189, 16.094], [5.712, 6.79, 24.211], [5.706, 5.538, 22.624], [3.629, 2.015, 18.323], [7.227, 6.248, 17.382], [7.345, 9.48, 21.019], [3.962, 0.247, 24.582], [2.355, 0.545, 19.118], [5.713, 8.263, 22.823], [1.918, 3.276, 18.334], [9.2, 5.539, 22.625], [1.969, 6.066, 17.248], [8.98, 0.044, 20.387], [9.212, 3.014, 22.822], [2.212, 1.54, 24.209], [9.449, 3.801, 20.136], [3.962, 5.496, 24.581], [7.369, 10.154, 15.966], [3.469, 9.969, 15.366], [7.54, 3.818, 20.878], [4.474, 10.511, 9.736], [8.855, 5.748, 12.861], [5.323, 9.4, 16.602], [4.133, 6.096, 14.587], [4.276, 6.454, 12.385], [6.015, 8.674, 18.684], [7.701, 7.166, 15.528], [1.92, 7.599, 20.354], [4.815, 7.202, 20.877], [3.968, 10.374, 13.344], [8.683, 1.283, 17.372], [4.908, 1.859, 20.145], [0.651, 4.322, 21.03], [9.174, 3.272, 13.587], [3.618, 5.056, 16.386], [9.515, 9.131, 16.651], [9.221, 4.565, 11.2], [2.996, 10.156, 11.372], [8.312, 0.739, 13.671], [9.495, 7.826, 12.367], [5.445, 4.399, 13.978], [0.028, 4.837, 14.262], [0.384, 1.902, 16.514], [6.657, 6.309, 12.656]]}, "run_times": ["melt and quench of 2 cells with the learned potential PET-MAD, 64 runs (168 atoms): 2,908 to 5,626 s each on 4 vCPUs (AMD EPYC, Intel Xeon).", "r²SCAN relaxation, 120 runs (168 atoms): 112 to 866 s each on 16 vCPUs (AMD EPYC, Intel Xeon).", "HSE06 single point, 4 runs (168 atoms): 666 to 1,757 s each on 16 vCPUs (AMD EPYC, Intel Xeon)."]}